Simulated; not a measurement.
{"formula": "NaCu2HgF8", "space_group": "I422", "property": "orbital make-up of the electronic states", "method": {"name": "r²SCAN, with Löwdin's projections of the states", "program": "our DFT code", "known_error": "In our tests on 61 crystals, our DFT code and VASP agreed within 0.05 eV on a centre and 1 point on a share nine times in ten, but another choice of orbitals often changes a share by 10 to 60% of itself, and typically moves a centre by 0.1 eV, or by 0.3 for an early metal's d and 0.7 for a metal's p."}, "notes": ["Our DFT code projects the states on free atoms' orbitals, made orthogonal by Löwdin's method, and our own script averages over energy, so counts and shares are approximate.", "A shell's centre is the mean energy of the middle 80% of its filled states, over all its element's atoms, and its marks are the means around their 10% and 90% points. Its count includes its share of the bonds, so a formally empty shell has one too.", "What a shell has below the lowest energy that is counted, as in the 2s bands of N, O and F, is left out, so its count can be short.", "Energies are from the Fermi level, and states are counted down to −12 eV, or −17 for Hg 5d. A shell may have gaps between its marks, so its centre is a mean and needn't be a level. Weight in a distant band can pull a mark far out, and the centre too.", "Densities of states are of both spins, and are converged to about 5%, except beside narrow peaks and in dips. Those at the Fermi level are averaged over about 0.1 eV, so beside a steep edge they take in its tail.", "The rest of the states lies in shells that aren't named, such as most elements' outer s, or in no orbital, as between the atoms. Most metals' empty p shells aren't projected on, so their neighbours' counts and shares take in part of that weight.", "These states are calculated without spin–orbit coupling, which would split Hg 5d.", "The remaining notes are on the crystal's structure and ground state.", "Without a U, r²SCAN can turn an insulating oxide or halide with moments into a metal.", "r²SCAN can give a metal moments that are too large, or that the real one lacks, and can choose the wrong order."], "values": {"filled_shells": {"Cu 3d": {"electrons_per_atom": 9.0, "centre_eV": -2.43, "lower_mark_eV": -5.3, "upper_mark_eV": -1.0}, "Hg 5d": {"electrons_per_atom": 9.9, "centre_eV": -4.44, "lower_mark_eV": -6.0, "upper_mark_eV": -2.2}, "F 2p": {"electrons_per_atom": 5.7, "centre_eV": -3.58, "lower_mark_eV": -5.7, "upper_mark_eV": -1.6}}, "states_at_the_fermi_level_per_eV_per_atom": 0.45, "mean_states_per_eV_per_atom_in_ranges_from_the_fermi_level": {"−1.5 to 0 eV": 0.62, "−0.3 to 0 eV": 0.28, "0 to 0.3 eV": 0.28, "0 to 1.5 eV": 0.16}, "shares_at_the_fermi_level_percent": {"F 2p": 50, "Cu 3d": 45, "Hg 5d": 2, "the rest": 3}, "states_at_the_fermi_level_per_eV_per_atom_of_its_element": {"Cu 3d": 1.21, "Hg 5d": 0.092, "F 2p": 0.34}}, "structure": {"cell": {"a": 5.401, "c": 10.186}, "sites": [["Na", "2a", 0, 0, 0], ["Cu", "4d", 0, 0.5, 0.25], ["Hg", "2b", 0, 0, 0.5], ["F", "16k", 0.1707, 0.3279, 0.6259]], "relaxed_in": "r²SCAN", "starting_structure": "a calculated one, made by putting other elements into a structure from the Materials Project or the Crystallography Open Database and relaxing it with the learned potential PET-OMat"}, "ground_state": {"method": "r²SCAN", "program": "our DFT code", "energy_above_hull_meV_per_atom": 31, "magnetic_order": "ferromagnetic"}, "notes_on_the_results": {"notes": ["Within 1.5 eV of the Fermi level the density of states, per eV and atom and averaged over about 0.1 eV, is highest (1.82) at −1.25 eV. It stays above half of that from −1.83 to −0.93 eV, which reaches beyond those 1.5 eV. Unaveraged, it is under 0.002, as in a gap or a very light band, from about +0.28 to +1.13 eV.", "The remaining notes are on the crystal's structure and ground state.", "The ground state's Fermi level lies about 0.2 eV above a gap of about 0.6 eV, with 1 electron between them for every 12 atoms, and about 0.3 eV below a gap of about 0.9 eV, with 1 hole between them for every 12 atoms."]}, "run_times": {"this_property": ["Our DFT code, r²SCAN single point with density of states (12 atoms, 8×8×8 k-mesh, 14×14×14 k-mesh for the density of states, spin-polarised): 1.8 min on 16 vCPUs (Intel Xeon)."]}}